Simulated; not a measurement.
{"formula": "ScNi", "space_group": "Pm-3m", "property": "core-level shift in X-ray photoemission", "of": {"line": "Sc 2p", "reference": "scandium, in space group 194"}, "method": {"name": "r²SCAN without spin–orbit coupling, with a core electron lifted to the Fermi level on one atom in a supercell of 32 atoms, and the valence electrons relaxed (ΔSCF). Our own script subtracts the reference crystal's result", "program": "VASP 6.6.1", "known_error": "In our tests on 43 lines of metals it missed the measured shifts by 0.3 eV on average, and Pd's and Pt's in intermetallics were about 0.6 too high."}, "notes": ["A positive shift is a higher binding energy than the reference's. The initial-state part is from the level's depth in the ground state, and the screening part is positive where the hole is screened less well than in the reference. Satellites, vibrations and surfaces are left out.", "The level's depth is from the crystal's own cell, and the screening part from two runs of the supercell with the same settings, with the hole and without. There the hole's atom is a species of its own, and the others may have softer PAW files.", "The reference was calculated at its measured structure."], "structure": {"cell": {"a": 3.146}, "sites": [["Sc", "1a", 0, 0, 0], ["Ni", "1b", 0.5, 0.5, 0.5]], "relaxed_in": "r²SCAN", "starting_structure": "a measured one from the Crystallography Open Database"}, "values": {"binding_energy_from_the_fermi_level_eV": 398.56, "binding_energy_shift_eV": 0.26, "initial_state_part_eV": -0.18, "screening_part_eV": 0.45, "counted_from": "the Fermi level", "reference_counted_from": "the Fermi level"}, "ground_state": {"method": "r²SCAN", "program": "our DFT code", "energy_above_hull_meV_per_atom": 0, "magnetic_order": "none"}, "run_times": {"this_property": ["VASP, r²SCAN ground state with its core levels, 2 runs (2 atoms): 26 s (5,200 k-points) and 42 s (6,912 k-points) on 16 vCPUs (AMD EPYC).", "VASP, r²SCAN ΔSCF core-level binding energy from a ground state and a core-hole run, 2 runs: 7.7 min (32 atoms, 4×4×4 k-mesh) and 11 min (36 atoms, 48 k-points) on 16 vCPUs.", "Together these used 5.3 vCPU-hours.", "Its runs, timed or not, include those on its reference."]}}